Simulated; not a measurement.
{"formula": "Fe7Co", "space_group": "Im-3m", "property": "vacancy", "of": {"defect": "Fe vacancy", "site": ["Fe", "6b", 0, 0.5, 0.5], "charge": 0}, "method": {"name": "r²SCAN supercell, relaxed in a fixed cell", "program": "dft", "known_error": "In 25 pure metals the vacancy's energy was 0.3 eV from the measured one on average and up to 1.1 eV off; no alloy or metallic compound was checked, and of magnetic compounds only two oxides, whose O vacancies were 0.3 and 0.9 eV too high."}, "notes": ["It is in a ferromagnetic supercell of 64 atoms that repeats every 9.9 Å.", "An element's sites are numbered in the order in which the structure lists them.", "The remaining notes are on the crystal's structure and ground state.", "r²SCAN puts the magnetic metals Cr, Fe and Co too low in energy beside many of their compounds, so one that has been made can seem unstable, most of all where that element is among its competing phases.", "r²SCAN can give a metal moments that are too large, or that the real one lacks, and can choose the wrong order."], "caution": "Some of these results are doubtful; see the notes after them.", "structure": {"cell": {"a": 5.694}, "sites": [["Fe", "6b", 0, 0.5, 0.5], ["Fe", "8c", 0.25, 0.25, 0.25], ["Co", "2a", 0, 0, 0]], "relaxed_in": "r²SCAN", "starting_structure": "a calculated one from the Materials Project"}, "values": {"formation_energy_with_its_atom_put_in_its_element_eV": 1.86, "the_same_with_no_atom_moved_eV": 2.43, "element_as": "ferromagnetic bcc Fe (space group Im-3m)", "change_of_net_moment_muB": -1.4}, "ground_state": {"method": "r²SCAN", "program": "dft", "energy_above_hull_meV_per_atom": 8, "magnetic_order": "ferromagnetic"}, "notes_on_the_results": {"notes": ["Of the sites that DFT relaxed, the cheapest is Fe1.", "Relaxing moves the nearest atoms: 12 Fe by between 0.12 Å inwards and 0.06 Å outwards; 2 Co by 0.05 Å outwards on average.", "A learned potential (PET-OMat) gave DFT its first guesses, and found no other low minimum by pushing the atoms around this vacancy. Also relaxed: Fe2 from its first guess, 0.32 eV higher (its largest move is Fe's 0.14 Å); Fe2 from a pushed guess, 0.60 eV higher (its largest move is Co's 2.44 Å and its shortest new contact is Co–Fe at 2.43 Å). That comparison is only on the relaxation's coarser k-points.", "The crystal lies above a mixture that has elemental Fe, so Fe's chemical potential in it may be above the element's, which would raise the energy by as much."]}, "run_times": {"this_property": ["The learned potential PET-OMat, relaxations of a supercell with a vacancy (63 atoms, 2 defect positions): 43 s on 16 vCPUs (AMD EPYC).", "r²SCAN relaxation in a fixed cell, 4 runs (3×3×3 k-mesh, spin-polarised, 4 steps): from 63 s to 2.2 min (both of those: 63 atoms) on 16 vCPUs (AMD EPYC), summing to 6.0 min.", "r²SCAN single point, 2 runs (8 atoms, spin-polarised): 8 s (6×6×6 k-mesh) and 24 s (12×12×12 k-mesh) on 4 vCPUs (AMD EPYC).", "r²SCAN single point, 3 runs (63 atoms, spin-polarised): from 45 s (3×3×3 k-mesh) to 3.6 min (6×6×6 k-mesh) on 16 vCPUs (AMD EPYC), summing to 5.1 min.", "Together these used 3.2 vCPU-hours.", "Its runs, timed or not, include those on the perfect crystal, but not any shared ones behind its element's energy."]}}